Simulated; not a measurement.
{"formula": "MgHf4N5", "space_group": "I4/m", "property": "electric field gradients and quadrupole couplings", "method": {"name": "r²SCAN", "program": "dft", "known_error": "In our tests on 74 crystals, 83 quadrupole couplings of various elements lay typically 10% from the measured ones, and within 25% four times in five, though small ones can be far off."}, "notes": ["The gradients are for atoms at rest. Vzz is the tensor's principal value of largest size. A coupling is the size of eQVzz/h, for the isotope's tabulated quadrupole moment Q (Stone, IAEA, INDC(NDS)-0833, 2021). A site's number counts its element's sites in the structure's order.", "Spin–orbit coupling is left out, which can move the gradients at and beside Hf. In our tests it moved some heavy elements' by next to nothing, and Bi's in Bi₂Se₃ by over half."], "caution": "Some of these results are doubtful; see the notes after them.", "values": {"sites": {"Mg": {"Vzz_1e21_V_per_m2": -0.22, "asymmetry": 0.0, "isotope": "25Mg", "quadrupole_coupling_size_MHz": 1.08, "highest_NQR_line_MHz": 0.324}, "Hf": {"Vzz_1e21_V_per_m2": 2.96, "asymmetry": 0.52, "isotope": "177Hf", "quadrupole_coupling_size_MHz": 242, "highest_NQR_line_MHz": 50.3}, "N1": {"Vzz_1e21_V_per_m2": 0.02}, "N2": {"Vzz_1e21_V_per_m2": 0.56, "asymmetry": 0.03, "Vzz_axis": "at right angles to c (along its bonds to Hf and Mg)", "isotope": "14N", "quadrupole_coupling_size_MHz": 0.276, "highest_NQR_line_MHz": 0.209}}}, "structure": {"cell": {"a": 7.115, "c": 4.48}, "sites": [["Mg", "2a", 0, 0, 0], ["Hf", "8h", 0.2015, 0.3958, 0], ["N", "2b", 0, 0, 0.5], ["N", "8h", 0.0962, 0.7022, 0]], "relaxed_in": "r²SCAN", "starting_structure": "a calculated one from the Open Quantum Materials Database"}, "ground_state": {"method": "r²SCAN", "program": "dft", "energy_above_hull_meV_per_atom": 17, "magnetic_order": "none"}, "notes_on_the_results": {"notes": ["At N1, a coarser mesh of k-points changes the gradient by 88%.", "By Löwdin's projections, N1's p orbital along the axis of Vzz holds 1.54 electrons, and the two across it 1.46 each on average; N2's p orbital along the axis of Vzz holds 1.47 electrons, and the two across it 1.44 each on average. These counts move charge from anions to cations, so they compare only between sites with like neighbours, and to about 0.03 electron. In our tests an imbalance of under 0.2 electron followed the gradient poorly.", "At Mg and Hf, a coarser mesh of k-points may change the gradient by up to a quarter, or by 0.04 × 10²¹ V/m² where it is small.", "At N1 the asymmetry comes out as 0.00, with Vzz along c (towards a neighbouring Mg), and 14N's coupling and highest NQR line as 0.011 and 0.009 MHz. Only Vzz is given as a value, and it shows only that the gradient is near zero, since in a metal so small a one may be mostly the k-mesh's noise."]}, "run_times": {"this_property": ["r²SCAN single point with electric field gradients, 2 runs (10 atoms): 10 s (2,048 k-points) and 20 s (4,000 k-points) on 16 vCPUs (AMD EPYC).", "r²SCAN single point (10 atoms, 768 k-points): 24 s on 4 vCPUs (AMD EPYC).", "Together these used 9.6 vCPU-minutes."]}}